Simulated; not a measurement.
{"formula": "Ag2GaCrO4", "space_group": "P-3m1", "property": "magnetic ground state among collinear orders", "method": {"name": "r²SCAN+U (U = 1 eV on Cr)", "program": "dft", "known_error": "On oxides and halides with a U in our tests, it told rightly whether a magnet has a net moment or is an antiferromagnet in 158 of 184, missed measured ordered moments by 0.3 μB on average, and gave an order to 10 of 11 that really have none. Its competing phases and elements may have used any of our builds. Put on one zero, their energies agreed within 0.13 meV per atom in nine of ten, but about one magnetic run in fifty ended in another state."}, "notes": ["The moments are spins alone, and a site's is that within a sphere whose radius is about 0.4 of its atom's shortest bond.", "In our tests on oxides, the gap in r²SCAN with a U missed measured ones by 0.5 eV on average, and was about as often too wide as too narrow."], "caution": "Some of these results are doubtful; see the notes after them.", "structure": {"cell": {"a": 2.987, "c": 12.402}, "sites": [["Ag", "2d", "1/3", "2/3", 0.2504], ["Ga", "1a", 0, 0, 0], ["Cr", "1b", 0, 0, 0.5], ["O", "2d", "1/3", "2/3", 0.0808], ["O", "2d", "1/3", "2/3", 0.4194]], "relaxed_in": "r²SCAN+U (U = 1 eV on Cr)", "starting_structure": "a calculated one from the Open Quantum Materials Database"}, "values": {"magnetic_order": "antiferromagnetic", "kind_of_order_is_decided_in_this_method": false, "net_moment_μB_per_formula_unit": 0.0, "site_moments_μB": {"Cr": [2.45, -2.45]}, "list_of_orders": [{"order": "spins opposed in none of the Cr–Cr pairs at 2.99 Å, none at 5.18 Å and all at 12.39 Å", "energy_meV_per_magnetic_atom": -0.3}, {"order": "spins opposed in none of the Cr–Cr pairs at 2.99 Å, none at 5.18 Å and half at 12.39 Å", "energy_meV_per_magnetic_atom": -0.1}, {"order": "parallel spins", "energy_meV_per_magnetic_atom": 0}, {"order": "the ground state's order (spins opposed in 1/3 of the Cr–Cr pairs at 2.99 Å, 2/3 at 5.18 Å and none at 12.39 Å)", "energy_meV_per_magnetic_atom": 0.4}]}, "ground_state": {"method": "r²SCAN+U", "program": "dft", "energy_above_hull_meV_per_atom": 0}, "notes_on_the_results": {"notes": ["The lowest orders lie so close that the rougher and the final runs rank them differently, so the kind of order isn't decided.", "By their coarse meshes of k-points, the list's energies can be several meV off.", "Spins are opposed in 1/3 of the Cr–Cr pairs at 2.99 Å. The spins form (100) layers 2.6 Å apart, two up and two down.", "This is the lowest state found from eight collinear starts. The list's distances and energies, per Cr, are from rougher runs with fewer k-points, on the structure relaxed from parallel spins. With the two compared states relaxed and with the full k-points, this state lies 1.6 meV per Cr below parallel spins. The order that is lowest in the list ends 1.5 meV per Cr above this one. The list leaves out further states, from +1.7 up."]}}